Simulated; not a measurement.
{"formula": "La4CuAl3", "space_group": "P4/mmm", "property": "electric field gradients and quadrupole couplings", "method": {"name": "r²SCAN", "program": "dft", "known_error": "In our tests on 74 crystals, 83 quadrupole couplings of various elements lay typically 10% from the measured ones, and within 25% four times in five, though small ones can be far off."}, "notes": ["The gradients are for atoms at rest. Vzz is the tensor's principal value of largest size. A coupling is the size of eQVzz/h, for the isotope's tabulated quadrupole moment Q (Stone, IAEA, INDC(NDS)-0833, 2021). A site's number counts its element's sites in the structure's order."], "values": {"sites": {"La1": {"Vzz_1e21_V_per_m2": -3.27, "asymmetry": 0.0, "isotope": "139La", "quadrupole_coupling_size_MHz": 16.3, "highest_NQR_line_MHz": 3.49}, "La2": {"Vzz_1e21_V_per_m2": -7.39, "asymmetry": 0.0, "isotope": "139La", "quadrupole_coupling_size_MHz": 36.8, "highest_NQR_line_MHz": 7.89}, "Cu": {"Vzz_1e21_V_per_m2": -1.34, "asymmetry": 0.0, "Vzz_axis": "along c", "isotope": "63Cu", "quadrupole_coupling_size_MHz": 7.13, "highest_NQR_line_MHz": 3.56}, "Al1": {"Vzz_1e21_V_per_m2": -1.23, "asymmetry": 0.0, "isotope": "27Al", "quadrupole_coupling_size_MHz": 4.36, "highest_NQR_line_MHz": 1.31}, "Al2": {"Vzz_1e21_V_per_m2": -1.46, "asymmetry": 0.0, "isotope": "27Al", "quadrupole_coupling_size_MHz": 5.19, "highest_NQR_line_MHz": 1.56}}}, "structure": {"cell": {"a": 3.661, "c": 15.995}, "sites": [["La", "2g", 0, 0, 0.1159], ["La", "2g", 0, 0, 0.3713], ["Cu", "1c", 0.5, 0.5, 0], ["Al", "1d", 0.5, 0.5, 0.5], ["Al", "2h", 0.5, 0.5, 0.241]], "relaxed_in": "r²SCAN", "starting_structure": "a guess, made by putting other elements into a known structure and scaling its cell"}, "ground_state": {"method": "r²SCAN", "program": "dft", "energy_above_hull_meV_per_atom": 88, "magnetic_order": "none"}, "notes_on_the_results": {"notes": ["By Löwdin's projections, Cu's d orbitals hold 9.72 electrons, and dxy + dx²−y² − (dxz + dyz)/2 − dz² is −0.03, with z along the axis of Vzz. These counts move charge from anions to cations, so they compare only between sites with like neighbours, and to about 0.03 electron. A positive imbalance makes Vzz more positive, but uneven p orbitals, which aren't counted, often outweigh it.", "At La1, La2, Al1 and Al2, a coarser mesh of k-points may change the gradient by up to a quarter, or by 0.04 × 10²¹ V/m² where it is small."]}, "run_times": {"this_property": ["r²SCAN single point with electric field gradients (8 atoms, 1,936 k-points): 21 s on 16 vCPUs (Intel Xeon).", "r²SCAN single point with electric field gradients (8 atoms, 864 k-points): 44 s on 4 vCPUs (Intel Xeon).", "r²SCAN single point (8 atoms, 392 k-points): 25 s on 4 vCPUs (Intel Xeon).", "Together these used 10 vCPU-minutes."]}}